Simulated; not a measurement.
{"formula": "Ca2Zn2Al", "space_group": "Immm", "property": "electric field gradients and quadrupole couplings", "method": {"name": "r²SCAN", "program": "dft", "known_error": "In our tests on 74 crystals, 83 quadrupole couplings of various elements lay typically 10% from the measured ones, and within 25% four times in five, though small ones can be far off."}, "notes": ["The gradients are for atoms at rest. Vzz is the tensor's principal value of largest size. A coupling is the size of eQVzz/h, for the isotope's tabulated quadrupole moment Q (Stone, IAEA, INDC(NDS)-0833, 2021)."], "caution": "Some of these results are doubtful; see the notes after them.", "values": {"sites": {"Ca": {"Vzz_1e21_V_per_m2": 1.06, "asymmetry": 0.59, "isotope": "43Ca", "quadrupole_coupling_size_MHz": 1.04, "highest_NQR_line_MHz": 0.216}, "Zn": {"Vzz_1e21_V_per_m2": -2.83, "asymmetry": 0.72, "isotope": "67Zn", "quadrupole_coupling_size_MHz": 8.34, "highest_NQR_line_MHz": 2.31}, "Al": {"Vzz_1e21_V_per_m2": 1.56, "asymmetry": 0.1, "Vzz_axis": "along c", "isotope": "27Al", "quadrupole_coupling_size_MHz": 5.52, "highest_NQR_line_MHz": 1.65}}}, "structure": {"cell": {"a": 4.425, "b": 5.457, "c": 9.452}, "sites": [["Ca", "4i", 0, 0, 0.3034], ["Zn", "4g", 0, 0.2609, 0], ["Al", "2b", 0, 0.5, 0.5]], "relaxed_in": "r²SCAN", "starting_structure": "a guess, made by putting other elements into another crystal's structure, and relaxing or resizing it with learned potentials"}, "ground_state": {"method": "r²SCAN", "program": "dft", "energy_above_hull_meV_per_atom": 0, "magnetic_order": "none"}, "notes_on_the_results": {"notes": ["By Löwdin's projections, Al's p orbital along the axis of Vzz holds 1.08 electrons, and the two across it 1.11 each on average. These counts move charge from anions to cations, so they compare only between sites with like neighbours, and to about 0.03 electron. In our tests an imbalance of under 0.2 electron followed the gradient poorly.", "At Ca and Zn, a coarser mesh of k-points may change the gradient by up to a quarter, or by 0.04 × 10²¹ V/m² where it is small.", "The remaining notes are on the crystal's structure and ground state.", "Learned potentials relaxed some other structures of this formula and put them higher, and DFT didn't calculate them, so one may still be lower."]}, "run_times": {"this_property": ["r²SCAN single point with electric field gradients (5 atoms, 3,645 k-points): 11 s on 16 vCPUs (AMD EPYC).", "r²SCAN single point with electric field gradients (5 atoms, 1,944 k-points): 25 s on 4 vCPUs (AMD EPYC).", "r²SCAN single point (5 atoms, 784 k-points): 14 s on 4 vCPUs (AMD EPYC).", "Together these used 5.5 vCPU-minutes."]}}